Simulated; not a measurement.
{"formula": "La7Cu3", "space_group": "P6_3mc", "property": "Bader charges", "method": {"name": "r²SCAN, with Bader's analysis of the density", "program": "our DFT code", "known_error": "In our tests on over 100 crystals, our DFT code's and VASP's mean charges of an element differed by 0.01 e in the median, and by about 0.3 e at most, in perchlorates, where our DFT code's match a calculation with all the electrons."}, "notes": ["Sites are numbered by element in the order of the structure's list, and are given only where an element's atoms differ by 0.05 e or more.", "A Bader charge is not an oxidation state: in a salt it's usually smaller, and in an alloy it also counts how the atoms share the space.", "Our own script averages the atoms' charges, and gives any maximum of the density on a bond between two like atoms of a non-metal or metalloid to those atoms.", "The remaining notes are on the crystal's structure and ground state.", "r²SCAN can give a metal moments that are too large, or that the real one lacks, and can choose the wrong order."], "caution": "Some of these results are doubtful; see the notes after them.", "values": {"mean_charges_e": null}, "structure": {"cell": {"a": 10.355, "c": 6.52}, "sites": [["La", "2b", "1/3", "2/3", 0], ["La", "6c", 0.1265, 0.8735, 0.1645], ["La", "6c", 0.4597, 0.5403, 0.4734], ["Cu", "6c", 0.19, 0.81, 0.7398]], "relaxed_in": "r²SCAN", "starting_structure": "a calculated one from the Alexandria database"}, "ground_state": {"method": "r²SCAN", "program": "our DFT code", "energy_above_hull_meV_per_atom": 14, "magnetic_order": "antiferromagnetic"}, "notes_on_the_results": {"notes": ["A run for this analysis departs from the ground state's: a moment differs by 0.27 μB. So one of the two isn't converged, or they are in different states. For that reason its figures, which follow, don't count as the crystal's values.", "Bader charges, in e, as each element's mean: La +0.66 and Cu −1.53.", "Where an element's atoms differ, their charges by site are: La1 +0.66, La2 +0.77 and La3 +0.54.", "The atoms' regions have mean volumes, in Å³, of: La 31.2 and Cu 28.1."]}, "run_times": {"this_property": ["Our DFT code, r²SCAN single point with Bader charges, 2 runs (20 atoms, 200 k-points, spin-polarised): 3.5 to 5.5 min each on 16 vCPUs (AMD EPYC)."]}}